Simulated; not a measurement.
{"formula": "MgMnPt6", "space_group": "P4/mmm", "property": "orbital make-up of the electronic states", "method": {"name": "r²SCAN, with Löwdin's projections of the states", "program": "our DFT code", "known_error": "In our tests on 61 crystals, our DFT code and VASP agreed within 0.05 eV on a centre and 1 point on a share nine times in ten, but another choice of orbitals often changes a share by 10 to 60% of itself, and typically moves a centre by 0.1 eV, or by 0.3 for an early metal's d and 0.7 for a metal's p."}, "notes": ["Our DFT code projects the states on free atoms' orbitals, made orthogonal by Löwdin's method, and our own script averages over energy, so counts and shares are approximate.", "A shell's centre is the mean energy of the middle 80% of its filled states, over all its element's atoms, and its marks are the means around their 10% and 90% points. Its count includes its share of the bonds, so a formally empty shell has one too.", "Energies are from the Fermi level, and states are counted down to −12 eV. A shell may have gaps between its marks, so its centre is a mean and needn't be a level. Weight in a distant band can pull a mark far out, and the centre too.", "Densities of states are of both spins, and are converged to about 5%, except beside narrow peaks and in dips. Those at the Fermi level are averaged over about 0.1 eV, so beside a steep edge they take in its tail.", "The rest of the states lies in shells that aren't named, such as most elements' outer s, or in no orbital, as between the atoms. Most metals' empty p shells aren't projected on, so their neighbours' counts and shares take in part of that weight.", "These states are calculated without spin–orbit coupling, which would split Pt 5d.", "The remaining notes are on the crystal's structure and ground state.", "r²SCAN can give a metal moments that are too large, or that the real one lacks, and can choose the wrong order."], "values": {"filled_shells": {"Mn 3d": {"electrons_per_atom": 5.5, "centre_eV": -2.85, "lower_mark_eV": -5.3, "upper_mark_eV": -0.9}, "Pt 5d": {"electrons_per_atom": 9.0, "centre_eV": -3.41, "lower_mark_eV": -5.8, "upper_mark_eV": -1.0}}, "states_at_the_fermi_level_per_eV_per_atom": 0.76, "mean_states_per_eV_per_atom_in_ranges_from_the_fermi_level": {"−1.5 to 0 eV": 0.94, "−0.3 to 0 eV": 0.7, "0 to 0.3 eV": 0.76, "0 to 1.5 eV": 0.34}, "shares_at_the_fermi_level_percent": {"Pt 5d": 81, "Mn 3d": 4, "the rest": 15}, "states_at_the_fermi_level_per_eV_per_atom_of_its_element": {"Mn 3d": 0.24, "Pt 5d": 0.82}}, "structure": {"cell": {"a": 3.916, "c": 7.847}, "sites": [["Mg", "1a", 0, 0, 0], ["Mn", "1b", 0, 0, 0.5], ["Pt", "1c", 0.5, 0.5, 0], ["Pt", "1d", 0.5, 0.5, 0.5], ["Pt", "4i", 0, 0.5, 0.2521]], "relaxed_in": "r²SCAN", "starting_structure": "a calculated one from the Alexandria database"}, "ground_state": {"method": "r²SCAN", "program": "our DFT code", "energy_above_hull_meV_per_atom": 0, "magnetic_order": "ferromagnetic"}, "notes_on_the_results": {"notes": ["Within 1.5 eV of the Fermi level the density of states, per eV and atom and averaged over about 0.1 eV, is highest (1.38) at the lower end of that range. Within 1.5 eV of the Fermi level it is lowest (0.099) at +1.10 eV."]}, "run_times": {"this_property": ["Our DFT code, r²SCAN single point with density of states (8 atoms, 405 k-points, 2,601-point k-mesh for the density of states, spin-polarised): 29 s on 16 vCPUs (AMD EPYC)."]}}